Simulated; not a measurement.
{"formula": "Sc3SbO7", "space_group": "C222_1", "property": "large polarons", "method": {"name": "r²SCAN, by Fröhlich's model and Feynman's solution of it, from the band masses, the Born charges and the vibrations at Γ", "program": "dft", "known_error": "In our tests on six simple semiconductors and halides, the electrons' coupling lay within 20% of the value that follows from measurements in five (listed by Devreese, arXiv:cond-mat/0004497) and was half of it in CuCl (whose measured phonon we took from memory), and holes, edges of d or f bands and compounds of Pb, Bi or Po weren't tested."}, "notes": ["Spin–orbit coupling is left out. Where an edge is made of the levels of Sb, other than s levels, it can change that carrier's mass severalfold, and the other values change with the mass.", "Masses are in electron masses, at the polar phonons' energy from each band edge, and α is the Fröhlich coupling. The model leaves out short-range forces, which can trap a carrier whatever its α.", "Here k is in the reciprocal vectors of the cell that is given.", "The remaining notes are on the crystal's structure and ground state.", "The gap in r²SCAN is typically 20 to 30% too narrow, by our tests."], "caution": "Some of these results are doubtful; see the notes after them.", "values": {"electron_frohlich_coupling": null, "electron_polaron_binding_meV": null, "electron_polaron_mass_m_e": null, "hole_frohlich_coupling": null, "hole_polaron_binding_meV": null, "hole_polaron_mass_m_e": null, "mean_longitudinal_polar_phonon_meV": null}, "structure": {"cell": {"a": 7.142, "b": 9.998, "c": 7.087}, "sites": [["Sc", "4a", 0.0268, 0, 0], ["Sc", "8c", 0.2326, 0.2635, 0.7546], ["Sb", "4a", 0.5009, 0, 0], ["O", "4b", 0, 0.1282, 0.25], ["O", "4b", 0, 0.5812, 0.25], ["O", "4b", 0, 0.857, 0.25], ["O", "8c", 0.1942, 0.3681, 0.0399], ["O", "8c", 0.2096, 0.3755, 0.4679]], "relaxed_in": "r²SCAN", "starting_structure": "a calculated one from the Alexandria database"}, "ground_state": {"method": "r²SCAN", "program": "dft", "energy_above_hull_meV_per_atom": 58, "magnetic_order": "none"}, "notes_on_the_results": {"notes": ["A vibration at Γ is imaginary, at 89i cm⁻¹, so the crystal would distort. That vibration's kinetic energy is 80% Sc and 17% O.", "ε∞ is 4.39. What follows is for the undistorted crystal, and leaves out any vibration that stays imaginary with the long wave's own field. By the others, 1/ε∞ − 1/ε₀, as a mean over directions, is 0.188. The longitudinal polar modes that screen most lie between 42 and 98 meV. Of all this, only ε∞ counts as a value.", "Electrons, at Γ: the conductivity mass is 1.4, and α uses ⟨√m⟩² = 1.9. Summed over the polar modes, α is 3.75, and with a mean phonon of 69 meV the length √(ħ/2mω) is 5.4 Å. The polaron is bound by 273 meV, and its mass is 4.6. With the band's anisotropy, the coupling is taken to add to the polaron's mass as α = 4.64 would in a round band. By direction and band, the masses run from about 1.0 to 15 or more, so one mass stands for them only roughly. So heavy a carrier, with so short a length, may really be a small polaron, which this model doesn't describe. None of these numbers for the electrons counts as a value, since the crystal would distort, and since in r²SCAN another valley at the zone-boundary point k = (0, 1, 0), or a flat stretch of the band, lies within 0.05 eV of their edge, and the model leaves that out.", "Holes, at the zone-boundary point k = (0, 1, 0): the conductivity mass is 1.5, and α uses ⟨√m⟩² = 1.7. Summed over the polar modes, α is 3.49, and with a mean phonon of 69 meV the length √(ħ/2mω) is 5.8 Å. The polaron is bound by 254 meV, and its mass is 3.7. With the band's anisotropy, the coupling is taken to add to the polaron's mass as α = 3.92 would in a round band. By direction and band, the masses run from about 0.81 to 3.0 or more, so one mass stands for them only roughly. So heavy a carrier, with so short a length, may really be a small polaron, which this model doesn't describe. None of these numbers for the holes counts as a value, since the crystal would distort."]}, "run_times": {"this_property": ["r²SCAN DFPT Γ-point phonons, permittivity and Born charges with their ground state (22 atoms, 48 k-points, further k-points of its own for the field's response): 3.4 min on 16 vCPUs (Intel Xeon).", "r²SCAN single point with band energies, 2 runs (22 atoms, 48 k-points, bands at 56 k-points): 16 to 19 s each on 16 vCPUs (Intel Xeon).", "r²SCAN single point with band energies, 4 runs (22 atoms, 48 k-points): from 26 s to 34 s (both of those: bands at 7 k-points) on 4 vCPUs (Intel Xeon), summing to 2.0 min.", "Together these used 72 vCPU-minutes."]}}